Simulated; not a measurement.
{"formula": "Sr3GeTe4", "space_group": "Pmn2_1", "property": "lattice thermal conductivity", "of": {"temperature_K": 300}, "method": {"name": "the phonons' Boltzmann equation with three-phonon, four-phonon and isotope scattering, and wave-like tunnelling between branches, on forces from r²SCAN+rVV10", "program": "The DFT code, phono3py 4.13 and FourPhonon 1.3, with our own scripts for the force constants", "known_error": "In our tests near 300 K, some in PBEsol, crystals that were too anharmonic for this method or had imaginary modes came out at 0.3 to 4 times the measured value."}, "notes": ["The crystal is taken as perfectly ordered, and any mixing of its elements on one kind of site, as in a solid solution, would usually lower the conductivity, and greatly if their masses differ widely.", "An element's sites are numbered in the order in which the structure lists them.", "Wavevectors q are in the reciprocal axes of the conventional cell.", "The values leave out spin–orbit coupling.", "The remaining notes are on the crystal's structure and ground state.", "The gap in r²SCAN+rVV10 is typically 20 to 30% too narrow, by our tests.", "With spin–orbit coupling a gap in r²SCAN+rVV10 is usually too narrow, so it needn't be nearer the real one than the gap without."], "caution": "Some of these results are doubtful; see the notes after them.", "values": {"conductivity_W_per_m_K": null}, "structure": {"cell": {"a": 13.083, "b": 6.605, "c": 6.606}, "sites": [["Sr", "2a", 0, 0.2464, 0], ["Sr", "4b", 0.25, 0.2482, 0.4972], ["Ge", "2a", 0, 0.7878, 0.5395], ["Te", "2a", 0, 0.2075, 0.5031], ["Te", "2a", 0, 0.7496, 0.9589], ["Te", "4b", 0.2405, 0.7488, 0.498]], "relaxed_in": "r²SCAN+rVV10", "starting_structure": "a calculated one from the Alexandria database"}, "ground_state": {"method": "r²SCAN+rVV10", "program": "dft", "energy_above_hull_meV_per_atom": 57, "magnetic_order": "none"}, "notes_on_the_results": {"notes": ["The conductivity isn't settled, since at 300 K the calculated widths of its phonons are on average 15.9% of their frequencies, counting none as over 100%, and we trust this perturbation theory only up to 8%. Without four-phonon scattering, whose calculated rates are unsure once they are so high, the mean width would be 8.5%. The fitted force constants give no imaginary phonon.", "The solution itself came to 0.96 W/(m K), as a mean over directions. That and the figures below may be far off, and count as no values. In our tests, crystals that were too anharmonic mostly came out at 0.4 to 0.9 times their measured conductivities, but CuI at 4 times. The force constants were fitted to the forces in 86 randomly displaced supercells, with Born charges found by perturbation theory with r²SCAN.", "By direction, the solution came to 0.85 W/(m K) along a, 1.04 along b and 1.00 along c.", "The heat capacity is 1.14 MJ/(m³ K). In displacements as large as classical thermal motion's, the cubic forces are 24% of the harmonic ones. The strongest bonds set that figure, which says little of a loosely held atom. Over all the modes, most of which carry little heat, the phonons' widths are on average 15.9% of their frequencies, and would be 8.5% without four-phonon scattering. Four-phonon collisions make 29% of the scattering of those that carry the heat.", "Half of the heat is carried by phonons below 64 cm⁻¹, and nine tenths below 123, in a spectrum that reaches 173. Half is carried by free paths of over 3.3 nm, in modes that hold 5.2% of the heat capacity. Half is carried by phonons that are faster than 1.5 km/s, and half by those that live longer than 2.4 ps. These medians follow whichever modes still carry the heat, so more scattering can raise them.", "By frequency, in steps of 20 cm⁻¹ from zero, the shares of the heat are 16, 20, 9, 15, 19, 8 and 9%, with 3% above 140. By branch, counted from the lowest at each wavevector, the first 6 carry 11, 14, 10, 1, 0 and 1%, and the other 42 together 64%.", "These are the 8 modes with the largest shares of the heat on this mesh of 405 wavevectors, each with its number of equivalent wavevectors, its frequency, speed and lifetime, and their joint share: branch 2 at q = (0, 1/9, 0), ×2, 8 cm⁻¹, 1.5 km/s, 200 ps, 4.2%; branch 3 at q = (0, 1/9, 1/9), ×4, 25 cm⁻¹, 2.8 km/s, 18 ps, 2.3%; branch 2 at q = (1/5, 0, 0), ×2, 8 cm⁻¹, 1.5 km/s, 100 ps, 2.1%; branch 3 at q = (0, 0, 1/9), ×2, 22 cm⁻¹, 3.7 km/s, 16 ps, 2.1%; branch 1 at q = (1/5, 1/9, 0), ×4, 11 cm⁻¹, 1.5 km/s, 44 ps, 1.5%; branch 1 at q = (0, 0, 1/9), ×2, 8 cm⁻¹, 1.4 km/s, 72 ps, 1.4%; branch 2 at q = (0, 1/9, 2/9), ×4, 26 cm⁻¹, 2.7 km/s, 13 ps, 1.2%; branch 3 at q = (1/5, 0, 1/9), ×4, 26 cm⁻¹, 3.2 km/s, 7.4 ps, 1.2%. The modes nearest Γ also stand for the longer waves that the mesh misses, so their shares, and those of the lowest frequencies, depend on the mesh. The four-phonon rates are sampled at random, so the lifetime and share of a mode that is scattered mostly that way can be far off.", "It would be 52% higher without four-phonon scattering, 1% higher with one isotope of each element, and 1% lower by relaxation times, which treat every collision as resisting the flow. Tunnelling between modes gives 26% of it, or 0.25 W/(m K), which is left out of the shares of the heat above. Our own correction for the longest sound waves, which phono3py's mesh samples poorly, gives 7% of the conductivity. In grains of 100 nm, whose walls scatter every phonon, it is 0.85 W/(m K), or 89% as much. That includes 0.25 W/(m K) of tunnelling, which was calculated again with the walls' scattering added to the modes' widths. Of the heat in those grains, tunnelling aside, half is carried below 72 cm⁻¹ and nine tenths below 124, and the lowest three branches carry 25%. With tunnelling, the conductivity within such a grain is 0.77 W/(m K) along a, 0.89 along b and 0.90 along c. Tunnelling isn't calculated again for the mean values without four-phonon scattering and with one isotope of each element, but is held at 0.25 W/(m K).", "By the fitted force constants, the lowest optical mode at Γ is 31 cm⁻¹, moving the atoms mostly along c, with 58% of its kinetic energy on Te (56% on Te3) and 39% on Sr (38% on Sr2); and the lowest mode of the waves that double the cell, at q = (1/2, 0, 0), is 19 cm⁻¹, with 60% of its kinetic energy on Te (32% on Te3 and 14% on Te1) and 32% on Sr (22% on Sr2 and 10% on Sr1). Under 40 cm⁻¹ the fit can be off by tens of cm⁻¹, and can hide a weak instability. A mode can be low because its atoms are heavy, so these shares needn't show which atom is held most loosely.", "At 300 K its phonons are strongly damped. Heat then also shifts their frequencies, which is left out, and can change the value by a third or more.", "A separate calculation of its harmonic spectrum, by frozen waves, found no imaginary mode at its own wavevectors."]}, "run_times": {"this_property": ["Drawing of randomly displaced supercells: 1 s on 4 vCPUs (AMD EPYC).", "r²SCAN+rVV10 single point, 90 runs: from 11 s (48 atoms, 6 k-points) to 2.0 min (80 atoms, 2×2×2 k-mesh) on 16 vCPUs, summing to 64 min.", "r²SCAN DFPT permittivity and Born charges with their ground state (16 atoms, 24 k-points, 96-point k-mesh for the density and further k-points of its own for the field's response): 3.5 min on 16 vCPUs (Intel Xeon).", "phono3py and FourPhonon, phonon Boltzmann transport with three-phonon scattering and randomly sampled four-phonon processes, after a fit of force constants to given forces (16 atoms, 405 three-phonon q-points): 9.0 min on 16 vCPUs (AMD EPYC).", "Together these used 20 vCPU-hours."]}}